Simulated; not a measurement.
{"formula": "Na4PdU3N8", "space_group": "C2/m", "property": "Bader charges", "method": {"name": "r²SCAN, with Bader's analysis of the density", "program": "our DFT code", "known_error": "In our tests on over 100 crystals, our DFT code's and VASP's mean charges of an element differed by 0.01 e in the median, and by about 0.3 e at most, in perchlorates, where our DFT code's match a calculation with all the electrons."}, "notes": ["Sites are numbered by element in the order of the structure's list, and are given only where an element's atoms differ by 0.05 e or more.", "A Bader charge is not an oxidation state: in a salt it's usually smaller, and in an alloy it also counts how the atoms share the space.", "Our own script averages the atoms' charges, and gives any maximum of the density on a bond between two like atoms of a non-metal or metalloid to those atoms.", "The values leave out spin–orbit coupling.", "The remaining notes are on the crystal's structure and ground state.", "One of its competing phases is an azide, and r²SCAN makes azides too stable beside N₂. So an azide can seem stable though the real one would release energy by giving off N₂.", "In our tests against measurement, r²SCAN bound U₂N₃ too strongly, by 0.12 to 0.15 eV per atom, though it had UN's formation energy right.", "With spin–orbit coupling a gap in r²SCAN is usually too narrow, so it needn't be nearer the real one than the gap without."], "values": {"mean_charges_e": {"Na": 0.85, "Pd": 0.54, "U": 2.47, "N": -1.42}, "charges_of_unlike_sites_e": {"N1": -1.51, "N2": -1.41, "N3": -1.38}, "mean_basin_volumes_Å3": {"Na": 8.9, "Pd": 18.4, "U": 15.7, "N": 15.9}}, "structure": {"cell": {"a": 12.425, "b": 6.549, "c": 6.656, "beta": 122.55}, "sites": [["Na", "2a", 0, 0, 0], ["Na", "2b", 0, 0.5, 0], ["Na", "4e", 0.25, 0.25, 0], ["Pd", "2c", 0, 0, 0.5], ["U", "2d", 0, 0.5, 0.5], ["U", "4f", 0.25, 0.25, 0.5], ["N", "4i", 0.2707, 0, 0.3056], ["N", "4i", 0.2772, 0, 0.7172], ["N", "8j", 0.0316, 0.256, 0.3282]], "relaxed_in": "r²SCAN", "starting_structure": "a calculated one from the Alexandria database"}, "ground_state": {"method": "r²SCAN", "program": "our DFT code", "energy_above_hull_meV_per_atom": 68, "magnetic_order": "none"}, "notes_on_the_results": {"notes": ["The remaining notes are on the crystal's structure and ground state.", "At its size, the gap in r²SCAN is typically 20 to 40% too narrow, by our tests, and can be under half the real one."]}, "run_times": {"this_property": ["Our DFT code, r²SCAN single point with Bader charges (16 atoms, 180 k-points): 24 s on 16 vCPUs (Intel Xeon)."]}}